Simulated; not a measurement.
{"formula": "Ba2ErCu3O6", "space_group": "P4/mmm", "property": "Raman spectrum", "method": {"name": "harmonic modes at Γ, from force constants by displacements in r²SCAN", "program": "Our DFT code, with our own scripts for the modes and their symmetries", "known_error": "In our tests on 11 magnets with a gap, ten of them with a U, half of 62 measured Raman lines were met within 1.2%, and nine in ten within 3.8%."}, "notes": ["Only a few kinds of bond are examined in naming a mode's motion, so it may also stretch others.", "Scattering by magnons is left out.", "Our tests of these vibrations against measurement had no crystal with a partly filled 4f shell in the core.", "The remaining notes are on the crystal's structure and ground state.", "Er is calculated as trivalent, with its 4f electrons held in the core, so their moment and levels are left out. Its PAW file is pslibrary's, regenerated with an added f projector that was set by agreement with VASP.", "r²SCAN can choose the wrong magnetic order, or give one to a crystal that really has none."], "caution": "The crystal's structure or ground state is in some doubt; see the notes after the results.", "values": {"lines_allowed_by_symmetry": 10, "strongest_line_cm-1": null, "strongest_line_percent_of_area": null, "strongest_line_efficiency_1e-9_per_cm_per_sr": null, "total_efficiency_1e-9_per_cm_per_sr": null, "lines": [{"frequency_cm-1": 52, "symmetry": "Eg", "kinetic_energy_and_motion": "Ba 84%"}, {"frequency_cm-1": 125, "symmetry": "A1g", "kinetic_energy_and_motion": "Ba 68%, Cu 30%"}, {"frequency_cm-1": 131, "symmetry": "A1g", "kinetic_energy_and_motion": "Cu 68%, Ba 31%"}, {"frequency_cm-1": 135, "symmetry": "Eg", "kinetic_energy_and_motion": "Cu 68%, O 24%"}, {"frequency_cm-1": 182, "symmetry": "Eg", "kinetic_energy_and_motion": "O 92%"}, {"frequency_cm-1": 349, "symmetry": "B1g", "kinetic_energy_and_motion": "O 100%"}, {"frequency_cm-1": 373, "symmetry": "Eg", "kinetic_energy_and_motion": "O 88%"}, {"frequency_cm-1": 443, "symmetry": "A1g", "kinetic_energy_and_motion": "O 98%"}, {"frequency_cm-1": 596, "symmetry": "A1g", "kinetic_energy_and_motion": "O 100%; stretches Cu–O"}, {"frequency_cm-1": 601, "symmetry": "Eg", "kinetic_energy_and_motion": "O 87%; stretches Cu–O"}], "optical_modes_by_where_symmetry_allows_them": {"Raman": "4A1g + B1g + 5Eg", "infrared": "5A2u + 6Eu", "neither Raman nor infrared": "B2u"}}, "structure": {"cell": {"a": 3.832, "c": 11.886}, "sites": [["Ba", "2g", 0, 0, 0.3052], ["Er", "1a", 0, 0, 0], ["Cu", "1d", 0.5, 0.5, 0.5], ["Cu", "2h", 0.5, 0.5, 0.1324], ["O", "2h", 0.5, 0.5, 0.3488], ["O", "4i", 0, 0.5, 0.1182]], "relaxed_in": "r²SCAN", "starting_structure": "a calculated one from the Open Quantum Materials Database"}, "ground_state": {"method": "r²SCAN", "program": "our DFT code", "energy_above_hull_meV_per_atom": 0, "magnetic_order_without_4f_moments": "antiferromagnetic"}, "notes_on_the_results": {"notes": ["The lines' areas aren't calculated. Our DFT code gives a magnet's only in a GGA, and in PBEsol without a U this one has no gap, or almost none.", "A separate calculation of its harmonic spectrum, by frozen waves, found no imaginary mode at its own wavevectors.", "The remaining notes are on the crystal's structure and ground state.", "Without a U, the gap in r²SCAN of a compound with moments on an open d shell can be several times too narrow."]}, "run_times": {"this_property": ["Our DFT code, r²SCAN finite-difference Γ-point phonons with their ground state, 2 runs (24 atoms, spin-polarised): 13 min (100 k-points) and 78 min (432 k-points) on 16 vCPUs.", "Our DFT code, PBEsol single point (24 atoms, 32 k-points, spin-polarised): 45 s on 4 vCPUs (Intel Xeon).", "Together these used 24 vCPU-hours."]}}